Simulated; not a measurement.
{"formula": "Bi2In4S9", "space_group": "P-3c1", "property": "point defect", "of": {"defect": "Bi on In's site", "site": ["In", "4d", "1/3", "2/3", 0.3154]}, "method": {"name": "r²SCAN supercell at one k-point, searched from several starting structures in PBEsol, corrected for its size, and set against HSE06's band edges", "program": "VASP 6.6.1, with our DFT code for the band edges and the permittivity, and pydefect 0.10.1 for the correction"}, "notes": ["Charges from +2 to 0 were calculated, in a supercell of 90 atoms whose images lie 11.7 Å apart. There, at one mean-value k-point, away from Γ, VASP relaxed eleven defect structures with PBEsol, and then, with r²SCAN, the best at each charge that the defect held. A relaxation stops, often at its first step in the second functional, once it is predicted to gain under 4 meV more in the first or 8 meV in the second, and that gain is counted. One that runs out of steps may have up to 50 meV left. The size correction (after Kumagai and Oba) uses a static permittivity of 25 to 29 by axis. Of two sites it is on the one that is lowest at a charge of +2, by 0.05 eV in PBEsol. Its other charges were started only there, and on another site its levels may differ.", "Only the nearest neighbours are listed, so longer bonds may be left out.", "The remaining notes are on the crystal's structure and ground state.", "Without spin–orbit coupling, the gap in r²SCAN of a compound of Pb, Bi or Po can be far wider than the real one, as it is in PbTe and Bi₂Te₃.", "With spin–orbit coupling a gap in r²SCAN is usually too narrow, so it needn't be nearer the real one than the gap without."], "caution": "Some of these results are doubtful; see the notes after them.", "values": {"host_band_gap_eV": 1.95, "stable_charges": [0], "further_charges_may_be_stable": true, "transition_levels": [], "formation_energy_with_fermi_level_at_valence_band_top_eV": {"0": 0.09}, "formation_energy_with_fermi_level_in_mid_gap_eV": 0.09, "growth_for_these_energies": {"favours_the_defect": "most", "chemical_potentials_from_elements_at_0_K_eV": {"Bi": -1.1, "In": -1.92}, "in_equilibrium_with": ["the phases into which the crystal would decompose, in its place", "solid In₂S₃ from the Materials Project", "solid BiInS₃ (structure by analogy)"]}}, "structure": {"cell": {"a": 6.765, "c": 18.208}, "sites": [["Bi", "4c", 0, 0, 0.146], ["In", "4d", "1/3", "2/3", 0.0199], ["In", "4d", "1/3", "2/3", 0.3154], ["S", "6f", 0.32, 0, 0.25], ["S", "12g", 0.0343, 0.3829, 0.919]], "relaxed_in": "r²SCAN", "starting_structure": "a calculated one from the Alexandria database"}, "ground_state": {"method": "r²SCAN", "program": "our DFT code", "energy_above_hull_meV_per_atom": 54, "magnetic_order": "none"}, "notes_on_the_results": {"notes": ["Aligned by the mean electrostatic potential, HSE06's valence-band top lies 0.26 eV below r²SCAN's, and its conduction-band bottom 0.10 eV above r²SCAN's, whose gap is 1.59 eV with the supercell's settings. These values leave out spin–orbit coupling, which narrows the ground state's gap by 0.22 eV. Unless it is said below, a deep level stays put while those edges move, so its depth changes by that edge's shift.", "The defect is neutral at every Fermi level, with no level in the gap.", "At a charge of 0, it has 6 S at 2.74 to 2.85 Å, where In had 6 S at 2.59 to 2.73 Å.", "These energies put the crystal 54 meV per atom above its competing phases of other formulas, so it is taken as level with them, which narrows the chemical potentials' range or fixes them.", "No run was made at a negative charge, since the search stops where PBEsol shows no level of the defect's own for more electrons, so such a state isn't ruled out.", "No growth is in equilibrium with so unstable a crystal. Its own atoms' chemical potentials are on average 0.05 eV higher than those that are used, and one element's may be many times that, which would shift the formation energies, but not the levels.", "The remaining notes are on the crystal's structure and ground state.", "Another structure of this formula, a measured one (COD 2107395) in space group P2_1/m, lies 48 meV per atom below the crystal.", "The ground state's band edges weren't searched for again with spin–orbit coupling, so its gap with that may be too wide."], "on_the_method": {"known_error": "This sort of defect wasn't checked systematically, but donors' levels deeper than 0.1 eV were 0.4 eV from measured ones on average, and anion vacancies' 0.6 eV; formation energies were 0.5 eV off for Schottky and Frenkel pairs, nearly all in halides, and a like calculation of neutral oxygen vacancies was 0.8 eV off."}}, "run_times": {"this_property": ["Our DFT code, r²SCAN single point (30 atoms, 36 k-points): 20 s on 4 vCPUs (AMD EPYC).", "Our DFT code, HSE06 single point with band energies (30 atoms, 36 k-points, bands at 2 k-points): 3.6 min on 32 vCPUs (AMD EPYC).", "Our DFT code, r²SCAN single point with band energies (30 atoms, 36 k-points, bands at 4 k-points): 18 s on 16 vCPUs (AMD EPYC).", "Our DFT code, r²SCAN DFPT Γ-point phonons, permittivity and Born charges with their ground state (30 atoms, 36 k-points, further k-points of its own for the field's response): 2.3 min on 16 vCPUs (AMD EPYC).", "pydefect, finite-size charge corrections, 6 runs: 2 to 3 s each on 4 vCPUs (AMD EPYC), summing to 14 s.", "Its runs, timed or not, include those on the perfect crystal, and any on an element, but not those behind its hull of competing phases."]}}